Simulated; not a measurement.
{"formula": "Sn5Te7", "space_group": "C2/m", "property": "plasma frequency and Fermi velocity", "method": {"name": "r²SCAN+rVV10", "program": "The DFT code and BoltzTraP2 26.3.1", "known_error": "In our tests on 28 metals, its plasma frequencies missed the measured ones by 13% in the median and were mostly too high, most of all in the magnets Fe and FeSn, at 1.7 and 2.6 times the measured."}, "notes": ["BoltzTraP2 interpolated the bands from 1132 irreducible k-points. The sums over the Fermi surface are at 300 K, without spin–orbit coupling. The plasma frequency is Drude's, unscreened. All electrons are taken to have one mean free path λ, which isn't calculated. Correlations that make electrons heavier are left out."], "caution": "The crystal's structure or ground state is in some doubt; see the notes after the results.", "values": {"plasma_frequency_eV": 1.66, "rms_fermi_velocity_1e5_m_per_s": 3.05, "resistivity_times_mean_free_path_1e-16_ohm_m2": 61.9, "lowest_plasma_frequency_eV": 0.97, "highest_plasma_frequency_eV": 2.27, "resistivity_times_mean_free_path_along_best_axis_1e-16_ohm_m2": 36.7, "resistivity_times_mean_free_path_along_worst_axis_1e-16_ohm_m2": 140}, "structure": {"cell": {"a": 14.031, "b": 4.31, "c": 13.247, "beta": 103.44}, "sites": [["Sn", "2a", 0, 0, 0], ["Sn", "4i", 0.1275, 0, 0.4405], ["Sn", "4i", 0.3294, 0, 0.1781], ["Te", "2d", 0, 0.5, 0.5], ["Te", "4i", 0.0187, 0, 0.7834], ["Te", "4i", 0.2689, 0, 0.6447], ["Te", "4i", 0.3477, 0, 0.9566]], "relaxed_in": "r²SCAN+rVV10", "starting_structure": "a calculated one from the Alexandria database"}, "ground_state": {"method": "r²SCAN+rVV10", "program": "dft", "energy_above_hull_meV_per_atom": 42, "magnetic_order": "none"}, "notes_on_the_results": {"notes": ["The plasma frequency is 2.27 eV along b, 1.45 at 8° from a and 0.97 at 8° from the normal to the ab plane, with a root mean square of 1.66. On their own k-mesh, these sums have 0.37 states per eV and atom at the Fermi level.", "The resistivity times λ is 36.7 × 10⁻¹⁶ Ω m² along b, 70.9 at 6° from a and 140 at 6° from the normal to the ab plane, with a harmonic mean of 61.9.", "The remaining notes are on the crystal's structure and ground state.", "Another structure of this formula, one built by analogy with a form of Sn₄SbTe₇, in space group P-3m1, lies 42 meV per atom below the crystal."]}, "run_times": {"this_property": ["r²SCAN+rVV10 single point with band energies, 7 runs (12 atoms, 120 k-points): from 17 s (bands at 64 k-points) to 78 s (bands at 1,132 k-points) on 16 vCPUs (AMD EPYC), summing to 4.7 min.", "BoltzTraP2, band interpolation and Boltzmann transport, 4 runs (12 atoms, 5 bands): from 3 s (64 irreducible k-points) to 7 s (1,132 irreducible k-points) on 4 vCPUs (AMD EPYC), summing to 17 s.", "Together these used 76 vCPU-minutes."]}}